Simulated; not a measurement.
{"material": "GaN with Ca on 8.33% of the cation sites and Zr on 8.33% of the cation sites, as a (0001) film at 0% biaxial strain", "series": ["GaN with 4 X on cation sites and 4 Zr on cation sites, in a cell of 48 formula units, as a film at 0% strain: the element X changes", "GaN with 4 Ca on cation sites and 4 X on cation sites, in a cell of 48 formula units, as a film at 0% strain: the element X changes", "GaN with n Ca on cation sites and n Zr on cation sites, in a cell of 48 formula units, as a film at 0% strain: the number n changes", "GaN with 4 Ca on cation sites and 4 Zr on cation sites, in a cell of 48 formula units, as a film: the strain changes"], "method": "Plane-wave PAW DFT in our DFT code, with static nuclei, in a neutral periodic cell of 48 formula units, Ga40Ca4Zr4N48. Structures were searched with the learned potential PET-MAD, which also proposed the steps, and relaxed on r²SCAN+rVV10's forces at the k-point (¼, ¼, ¼). Values in r²SCAN, PBEsol and LDA are each relaxed again in that functional, on its own lattice, and HSE06's are single points on the r²SCAN+rVV10 structures. Energies, gaps and charges are taken on four k-points that include Γ, after a search for lower electronic states, which also tries spin in the main method, and in the others if the gap is narrow. A gap is between the last filled and the first empty level there, a defect's included. The smooth cutoff is centred at 570 eV, or 510 eV in HSE06. The film is a bulk cell with no surfaces, whose plane is held at this strain from the same composition's stress-free wurtzite phase (positive is tensile). Its height is free. The cations are in one fixed quasi-random arrangement. Coordinations are Hoppe's effective ones, with their weighted bond lengths. The layered structure is the wurtzite's own cell, relaxed with each column's mean buckling held at zero, so it needn't be a minimum. Two cells' levels are lined up by the mean electrostatic potential at their N atoms. There is no vibrational, surface or interface energy.", "known_errors": ["The checks against measurements give mean differences, for r²SCAN+rVV10 unless another method is named. Our marks were set beforehand. A value's is in brackets, and changes between compositions or stresses have to be within 50% of their size, with 80% going the right way.", "The lattice constant a, against AlScN and GaScN films: 0.8% off on 13 values (mark 1%); the changes are 31% off; 9 of 9 go the right way. This met our marks.", "The ratio c/a, against AlScN, AlBN, GaScN and ZnMgO films: 0.9% off on 20 values (mark 1.5%); the changes are 33% off; 12 of 12 go the right way. This met our marks.", "The HSE06 gap, against AlScN, AlBN, AlYN and ZnMgO films: 12% off on 13 values (mark 10%); the changes are 39% off; 7 of 8 go the right way. This missed our marks.", "The dopant's share past which rock salt is lower than wurtzite, against where it first appears in films: 33% off on 4 values (mark 25%). This missed our marks. It's 49% against 35 to 40% in AlScN, 37% against 58% in ZnMgO, and 19% against 30% in AlCrN.", "Other dopants weren't checked, nor the effects of vacancies or strain.", "VASP's r²SCAN+rVV10 differs by 1% on 7 energies (of 339 meV per formula unit on average).", "In undoped crystals, on 33 energies (of 350 meV per formula unit on average), the differences from the RPA are 3% for r²SCAN+rVV10, 5% for r²SCAN, 9% for PBEsol, 6% for LDA and 4% for HSE06.", "A doped cell's stress-free phases are searched twice, the second time harder. So a lower form may remain.", "Another quasi-random arrangement of the dopants changed 36 energies between phases by 5% on average, and 27 meV per formula unit at most."], "energy_over_the_wurtzite_phase_meV_per_formula_unit": {"layered hexagonal (held flat)": {"r²SCAN+rVV10": 435.0, "r²SCAN": 431.4, "PBEsol": 409.7, "LDA": 427.2, "HSE06": 439.2, "methods_agree_on_the_sign": "yes"}}, "lowest_of_these": {"r²SCAN+rVV10": "wurtzite", "r²SCAN": "wurtzite", "PBEsol": "wurtzite", "LDA": "wurtzite", "HSE06": "wurtzite"}, "changes": {"from": "GaN with Ca on 8.33% of the cation sites and Zr on 8.33% of the cation sites, stress-free", "the layered hexagonal (held flat) phase's energy over the wurtzite phase's, in meV per formula unit": {"r²SCAN+rVV10": 95.0, "r²SCAN": 83.1, "PBEsol": 93.7, "LDA": 102.4, "HSE06": 93.8, "methods_agree_on_the_sign": "yes"}, "the wurtzite phase's gap, in eV": {"r²SCAN+rVV10": 0.0, "r²SCAN": 0.0, "PBEsol": 0.0, "LDA": 0.01, "HSE06": 0.0, "methods_agree_on_the_sign": "too close to tell"}, "the wurtzite phase's last filled and first empty levels, in eV": {"HSE06": [0.0, 0.0]}}, "phases": {"wurtzite": {"search": "PET-MAD relaxed 17 starts, of which 17 kept this phase, and r²SCAN+rVV10 refined 1.", "r²SCAN+rVV10": {"a_A": 3.266, "c_A": 5.227, "c_over_a": 1.601, "mean_u": 0.3818, "least_and_most_buckling_of_a_column_A": [0.33, 0.71], "volume_per_cation_site_A3": 24.14, "by_element": {"Ga": {"coordination": 3.9, "bond_A": 1.954, "bader_charge_e": 1.65}, "Ca": {"coordination": 4.0, "bond_A": 2.266, "bader_charge_e": 1.46}, "Zr": {"coordination": 4.1, "bond_A": 2.075, "bader_charge_e": 2.31}, "N": {"coordination": 3.8, "bond_A": 1.97, "bader_charge_e": -1.69}}, "mean_stress_in_the_plane_GPa": 0.0}, "r²SCAN": {"a_A": 3.273, "c_A": 5.239}, "PBEsol": {"a_A": 3.269, "c_A": 5.232}, "LDA": {"a_A": 3.239, "c_A": 5.184}, "gap_eV": {"r²SCAN+rVV10": 2.07, "r²SCAN": 2.07, "PBEsol": 1.63, "LDA": 1.82, "HSE06": 2.95}}, "layered hexagonal (held flat)": {"r²SCAN+rVV10": {"a_A": 3.266, "c_A": 5.012, "c_over_a": 1.535, "mean_u": 0.5, "least_and_most_buckling_of_a_column_A": [0.0, 0.0], "volume_per_cation_site_A3": 23.15, "by_element": {"Ga": {"coordination": 3.1, "bond_A": 1.866, "bader_charge_e": 1.67}, "Ca": {"coordination": 4.2, "bond_A": 2.198, "bader_charge_e": 1.4}, "Zr": {"coordination": 4.0, "bond_A": 2.053, "bader_charge_e": 2.33}, "N": {"coordination": 3.0, "bond_A": 1.887, "bader_charge_e": -1.71}}, "mean_stress_in_the_plane_GPa": -17.1}, "r²SCAN": {"a_A": 3.273, "c_A": 5.069}, "PBEsol": {"a_A": 3.269, "c_A": 5.008}, "LDA": {"a_A": 3.239, "c_A": 4.948}, "gap_eV": {"r²SCAN+rVV10": 1.94, "r²SCAN": 1.91, "PBEsol": 1.49, "LDA": 1.72, "HSE06": 2.73}, "last_filled_and_first_empty_levels'_shifts_from_the_wurtzite_phase_eV": {"HSE06": [0.4, 0.19]}}}, "r²SCAN+rVV10_structure_of_the_wurtzite_phase": {"cell_A": [[9.798, 0.0, 0.0], [0.0, 11.314, 0.0], [0.0, 0.0, 10.455]], "fractional_positions": {"Ga": "0.9998 0.9995 0.9991; 0.1644 0.2463 0.9965; 0.0010 0.1625 0.2503; 0.1605 0.4063 0.2511; 0.9977 0.9988 0.5021; 0.1611 0.2498 0.5020; 0.9975 0.1660 0.7492; 0.1633 0.4104 0.7487; 0.0064 0.5022 0.9950; 0.1571 0.7560 0.0021; 0.0003 0.6712 0.2561; 0.1594 0.9246 0.2520; 0.9952 0.5011 0.5082; 0.1578 0.7566 0.5025; 0.9992 0.6681 0.7482; 0.1606 0.9187 0.7529; 0.3300 0.9975 0.9989; 0.5001 0.2533 0.0022; 0.3310 0.1719 0.2461; 0.5040 0.4037 0.2531; 0.5033 0.2448 0.4978; 0.3319 0.1577 0.7523; 0.3291 0.4913 0.0130; 0.5001 0.7512 0.9985; 0.5050 0.9286 0.2558; 0.5069 0.7549 0.5050; 0.4968 0.9157 0.7494; 0.8326 0.2514 0.9925; 0.6679 0.1600 0.2544; 0.6720 0.9970 0.5055; 0.8345 0.2462 0.5039; 0.6664 0.1657 0.7447; 0.8375 0.4183 0.7532; 0.6639 0.5002 0.9953; 0.8417 0.7506 0.9949; 0.8361 0.9237 0.2555; 0.6764 0.5007 0.5093; 0.8376 0.7528 0.5063; 0.6744 0.6716 0.7491; 0.8405 0.9152 0.7493", "Ca": "0.3337 0.0089 0.4948; 0.5031 0.4042 0.7488; 0.3300 0.6680 0.7643; 0.6661 0.0036 0.9856", "Zr": "0.3269 0.6720 0.2268; 0.3295 0.4948 0.4829; 0.8389 0.4128 0.2455; 0.6712 0.6737 0.2494", "N": "0.9974 0.0034 0.1872; 0.1604 0.2476 0.1839; 0.9983 0.1648 0.4384; 0.1436 0.4120 0.4355; 0.9986 0.0046 0.6885; 0.1640 0.2452 0.6908; 0.9974 0.1663 0.9376; 0.1675 0.4135 0.9405; 0.0108 0.5073 0.1853; 0.1502 0.7615 0.1903; 0.9964 0.6627 0.4413; 0.1448 0.9106 0.4317; 0.0015 0.4992 0.6943; 0.1465 0.7609 0.6847; 0.0039 0.6638 0.9377; 0.1635 0.9178 0.9441; 0.3319 0.0028 0.1944; 0.5050 0.2437 0.1903; 0.3298 0.2019 0.4252; 0.5208 0.4135 0.4419; 0.3271 0.9943 0.7086; 0.4962 0.2182 0.6759; 0.3337 0.1673 0.9435; 0.4948 0.4212 0.9655; 0.3320 0.4851 0.2121; 0.5039 0.7650 0.1887; 0.3328 0.6778 0.4344; 0.5223 0.9088 0.4364; 0.3123 0.4884 0.6692; 0.5195 0.7559 0.6857; 0.3272 0.6615 0.9943; 0.4763 0.9028 0.9335; 0.6715 0.0003 0.2022; 0.8338 0.2408 0.1851; 0.6716 0.1642 0.4414; 0.8355 0.4141 0.4428; 0.6722 0.9977 0.6972; 0.8343 0.2530 0.6896; 0.6644 0.1967 0.9259; 0.8371 0.4214 0.9466; 0.6617 0.4982 0.1892; 0.8443 0.7570 0.1869; 0.6733 0.6643 0.4445; 0.8354 0.9152 0.4434; 0.6888 0.5108 0.6905; 0.8376 0.7513 0.6908; 0.6686 0.6678 0.9453; 0.8562 0.9054 0.9315"}}, "run_times": ["one phase's search with PET-MAD, and its r²SCAN+rVV10 relaxations in our DFT code, 2 runs (96 atoms): 117 to 131 s each on 8 vCPUs (AMD EPYC).", "one phase's r²SCAN+rVV10 relaxations in our DFT code as a clamped film, with starts and steps from PET-MAD (96 atoms): 369 s on 8 vCPUs (Intel Xeon).", "one route's r²SCAN+rVV10 relaxations and elastic bands in our DFT code, with starts and steps from PET-MAD (96 atoms): 960 s on 8 vCPUs (AMD EPYC 9755).", "r²SCAN+rVV10 single points in our DFT code, with a search for lower electronic states and Bader charges (96 atoms): 671 s on 8 vCPUs (AMD EPYC 9755).", "the phases, bands and saddle relaxed again in r²SCAN, in our DFT code, with steps from PET-MAD (96 atoms): 959 s on 8 vCPUs (AMD EPYC 9755).", "r²SCAN single points in our DFT code, with a search for lower electronic states (96 atoms): 320 s on 8 vCPUs (AMD EPYC 9755).", "the phases, bands and saddle relaxed again in PBEsol, in our DFT code, with steps from PET-MAD (96 atoms): 439 s on 8 vCPUs (AMD EPYC 9755).", "PBEsol single points in our DFT code, with a search for lower electronic states (96 atoms): 75 s on 8 vCPUs (AMD EPYC 9755).", "the phases, bands and saddle relaxed again in LDA, in our DFT code, with steps from PET-MAD (96 atoms): 655 s on 8 vCPUs (AMD EPYC 9755).", "LDA single points in our DFT code, with a search for lower electronic states (96 atoms): 222 s on 8 vCPUs (AMD EPYC 9755).", "HSE06 single points in our DFT code, with a search for lower electronic states (96 atoms): 31 s on one H100."]}